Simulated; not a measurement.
{"formula": "CaRh3", "space_group": "C2/m", "property": "electric field gradients and quadrupole couplings", "method": {"name": "r²SCAN", "program": "dft", "known_error": "In our tests on 74 crystals, 83 quadrupole couplings of various elements lay typically 10% from the measured ones, and within 25% four times in five, though small ones can be far off."}, "notes": ["The gradients are for atoms at rest. Vzz is the tensor's principal value of largest size. A coupling is the size of eQVzz/h, for the isotope's tabulated quadrupole moment Q (Stone, IAEA, INDC(NDS)-0833, 2021). A site's number counts its element's sites in the structure's order."], "caution": "Some of these results are doubtful; see the notes after them.", "values": {"sites": {"Ca1": {"Vzz_1e21_V_per_m2": 2.25, "asymmetry": 0.38, "Vzz_axis": "at 90° to its shortest bond (to Rh)", "isotope": "43Ca", "quadrupole_coupling_size_MHz": 2.22, "highest_NQR_line_MHz": 0.469}, "Ca2": {"Vzz_1e21_V_per_m2": 0.69, "asymmetry": 0.08, "Vzz_axis": "at 62° to its shortest bond (to Rh)", "isotope": "43Ca", "quadrupole_coupling_size_MHz": 0.681, "highest_NQR_line_MHz": 0.146}, "Rh1": {"Vzz_1e21_V_per_m2": -2.81, "asymmetry": 0.19}, "Rh2": {"Vzz_1e21_V_per_m2": -1.07, "asymmetry": 0.77}, "Rh3": {"Vzz_1e21_V_per_m2": -1.58, "asymmetry": 0.62}, "Rh4": {"Vzz_1e21_V_per_m2": 2.21, "asymmetry": 0.95}}}, "structure": {"cell": {"a": 9.082, "b": 5.273, "c": 9.164, "beta": 109.79}, "sites": [["Ca", "2a", 0, 0, 0], ["Ca", "4i", 0.14, 0, 0.419], ["Rh", "2d", 0, 0.5, 0.5], ["Rh", "4i", 0.3429, 0, 0.9986], ["Rh", "4i", 0.4148, 0, 0.7486], ["Rh", "8j", 0.1681, 0.2521, 0.7593]], "relaxed_in": "r²SCAN", "starting_structure": "a calculated one from the Alexandria database"}, "ground_state": {"method": "r²SCAN", "program": "dft", "energy_above_hull_meV_per_atom": 51, "magnetic_order": "none"}, "notes_on_the_results": {"notes": ["At Rh1, Rh2, Rh3 and Rh4, a coarser mesh of k-points may change the gradient by up to a quarter, or by 0.04 × 10²¹ V/m² where it is small.", "Where the asymmetry is near 1, Vzz's sign and axis say little."]}, "run_times": {"this_property": ["r²SCAN single point with electric field gradients, 2 runs (12 atoms): 17 s (500 k-points) and 19 s (864 k-points) on 16 vCPUs (AMD EPYC)."]}}